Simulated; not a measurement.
{"formula": "Hg4PaI5", "space_group": "I4/m", "property": "Bader charges", "method": {"name": "r²SCAN+rVV10, with Bader's analysis of the density", "program": "our DFT code", "known_error": "In our tests on over 100 crystals, our DFT code's and VASP's mean charges of an element differed by 0.01 e in the median, and by about 0.3 e at most, in perchlorates, where our DFT code's match a calculation with all the electrons."}, "notes": ["Sites are numbered by element in the order of the structure's list, and are given only where an element's atoms differ by 0.05 e or more.", "A Bader charge is not an oxidation state: in a salt it's usually smaller, and in an alloy it also counts how the atoms share the space.", "Our own script averages the atoms' charges, and gives any maximum of the density on a bond between two like atoms of a non-metal or metalloid to those atoms.", "The values leave out spin–orbit coupling.", "The remaining notes are on the crystal's structure and ground state.", "Few compounds of Pa have been made, so a missing competing phase is likelier than usual.", "Where empty 5f levels set the gap, that in r²SCAN+rVV10 can be far narrower than a hybrid functional's, and we haven't tested it against measurement.", "With spin–orbit coupling a gap in r²SCAN+rVV10 is usually too narrow, so it needn't be nearer the real one than the gap without."], "caution": "The crystal's structure or ground state is in some doubt; see the notes after the results.", "structure": {"cell": {"a": 11.486, "c": 6.068}, "sites": [["Hg", "8h", 0.1276, 0.4583, 0], ["Pa", "2a", 0, 0, 0], ["I", "2b", 0, 0, 0.5], ["I", "8h", 0.1393, 0.7905, 0]], "relaxed_in": "r²SCAN+rVV10", "starting_structure": "a calculated one from the Alexandria database"}, "values": {"mean_charges_e": {"Hg": 0.01, "Pa": 2.09, "I": -0.42}, "charges_of_unlike_sites_e": {"I1": -0.5, "I2": -0.41}, "mean_basin_volumes_Å3": {"Hg": 37.3, "Pa": 21.1, "I": 46.0}}, "ground_state": {"method": "r²SCAN+rVV10", "program": "our DFT code", "energy_above_hull_meV_per_atom": 131, "magnetic_order": "none"}, "notes_on_the_results": {"notes": ["The remaining notes are on the crystal's structure and ground state.", "The crystal's relaxation moved far from the starting structure."]}, "run_times": {"this_property": ["Our DFT code, r²SCAN+rVV10 single point with Bader charges (10 atoms, 96 k-points): 74 s on 4 vCPUs (Intel Xeon)."]}}